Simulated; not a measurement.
{"formula": "In3IBr2", "space_group": "I4/mmm", "property": "Bader charges", "method": {"name": "r²SCAN+rVV10, with Bader's analysis of the density", "program": "our DFT code", "known_error": "In our tests on over 100 crystals, our DFT code's and VASP's mean charges of an element differed by 0.01 e in the median, and by about 0.3 e at most, in perchlorates, where our DFT code's match a calculation with all the electrons."}, "notes": ["Sites are numbered by element in the order of the structure's list, and are given only where an element's atoms differ by 0.05 e or more.", "A Bader charge is not an oxidation state: in a salt it's usually smaller, and in an alloy it also counts how the atoms share the space.", "Our own script averages the atoms' charges, and gives any maximum of the density on a bond between two like atoms of a non-metal or metalloid to those atoms.", "The values leave out spin–orbit coupling."], "caution": "The crystal's structure or ground state is in some doubt; see the notes after the results.", "structure": {"cell": {"a": 4.722, "c": 19.942}, "sites": [["In", "2a", 0, 0, 0], ["In", "4e", 0, 0, 0.3282], ["I", "2b", 0, 0, 0.5], ["Br", "4e", 0, 0, 0.1639]], "relaxed_in": "r²SCAN+rVV10", "starting_structure": "a calculated one from the Alexandria database"}, "values": {"mean_charges_e": {"In": 0.68, "I": -0.61, "Br": -0.72}, "charges_of_unlike_sites_e": {"In1": 0.64, "In2": 0.71}, "mean_basin_volumes_Å3": {"In": 31.8, "I": 46.8, "Br": 40.1}}, "ground_state": {"method": "r²SCAN+rVV10", "program": "our DFT code", "energy_above_hull_meV_per_atom": 82, "magnetic_order": "none"}, "notes_on_the_results": {"notes": ["The remaining notes are on the crystal's structure and ground state.", "At its size, the gap in r²SCAN+rVV10 is typically 20 to 40% too narrow, by our tests, and can be under half the real one."]}, "run_times": {"this_property": ["Our DFT code, r²SCAN+rVV10 single point with Bader charges (6 atoms, 243 k-points): 23 s on 4 vCPUs (Intel Xeon)."]}}